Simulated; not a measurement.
{"formula": "LiFe(HPO3)2", "space_group": "I-42d", "property": "band gap", "method": {"name": "HSE06, without phonons or spin–orbit coupling", "program": "dft", "known_error": "In our tests on 44 magnetic insulators of 3d metals, HSE06 missed the measured gap, mostly an edge of absorption, by 0.7 eV on average, and was usually too wide."}, "notes": ["Excitations within a partly filled d shell can absorb light far below this gap.", "Coordinates of k are in the reciprocal axes of the conventional cell.", "The remaining notes are on the crystal's structure and ground state.", "r²SCAN+U can choose the wrong magnetic order, or give one to a crystal that really has none."], "values": {"band_gap_eV": 4.13, "gap_type": "direct", "valence_top_at": "zone-boundary point k = (1, 0, 0)", "conduction_bottom_at": "zone-boundary point k = (1, 0, 0)", "least_direct_gap_eV": 4.13, "sizes_of_the_largest_moments_within_atomic_spheres_μB": {"Fe": 4.1}}, "structure": {"cell": {"a": 10.606, "c": 9.981}, "sites": [["Li", "8d", 0.0619, 0.25, 0.125], ["Fe", "8d", 0.7823, 0.25, 0.125], ["H", "16e", 0.0682, 0.6195, 0.8382], ["P", "16e", 0.0534, 0.7499, 0.8486], ["O", "16e", 0.0725, 0.7121, 0.2541], ["O", "16e", 0.0777, 0.2158, 0.7999], ["O", "16e", 0.1563, 0.688, 0.4875]], "relaxed_in": "r²SCAN+U (U = 2.5 eV on Fe)", "starting_structure": "a measured one from the Crystallography Open Database"}, "ground_state": {"method": "r²SCAN+U", "program": "dft", "energy_above_hull_meV_per_atom": 43, "band_gap_eV": 3.01, "magnetic_order": "antiferromagnetic"}, "notes_on_the_results": {"notes": ["The conduction bands are as low at Γ, to within 0.01 eV."]}, "run_times": {"this_property": ["HSE06 single point with band energies (48 atoms, 2×2×2 k-mesh, bands at 1 k-point, spin-polarised): 42 s on 16 vCPUs (AMD EPYC)."]}}